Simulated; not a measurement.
{"formula": "Pd5AlSi", "space_group": "P4/mmm", "property": "phonon-limited electrical resistivity", "method": {"name": "Harmonic phonons and their coupling to the electrons by linear response in r²SCAN, without spin–orbit coupling, and then the Boltzmann equation, whose result our own script scales to the converged plasma energy", "program": "dft", "known_error": "In our tests it gave 0.35 to 1.6 times the measured resistivities of 37 compounds, and typically 0.85 times."}, "notes": ["The mesh of phonons stands for a supercell 13 Å wide. The electrons' smearing of 0.4 eV, with which the phonons were calculated, can hide a weak charge-density wave. For the sums over the Fermi surface, the phonons and their coupling were interpolated onto a much denser mesh.", "The resistivity that is given without an axis is the inverse of the conductivity's mean over directions, the mean free path is a mean too, and the plasma energy a root mean square.", "In our tests on 20 superconductors, λ in r²SCAN was typically 1.5 times the value inferred from experiment."], "values": {"resistivity_300K_microohm_cm": 12, "resistivity_by_axis_300K_microohm_cm": {"a": 12, "c": 11}, "resistivity_rise_300K_percent_per_K": 0.36, "resistivity_77K_microohm_cm": 2.2, "resistivity_of_8nm_wire_along_best_of_three_axes_300K_microohm_cm": 23, "current_weighted_mean_free_path_300K_nm": 14, "drude_lifetime_300K_fs": 15, "electronic_thermal_conductivity_by_wiedemann_franz_300K_W_per_m_K": 63, "plasma_energy_eV": 5.2, "plasma_energy_by_axis_eV": {"a": 5.0, "c": 5.6}, "root_mean_square_fermi_speed_1e6_m_per_s": 0.78, "states_of_both_spins_at_fermi_level_per_eV_per_atom": 0.25, "electron_phonon_coupling_lambda": 0.27, "transport_electron_phonon_coupling": 0.29, "phonon_energy_below_which_half_of_the_transport_coupling_lies_meV": 9.5, "phonon_energy_below_which_half_of_the_resistivity_at_77K_lies_meV": 6.7}, "structure": {"cell": {"a": 3.926, "c": 6.729}, "sites": [["Pd", "1a", 0, 0, 0], ["Pd", "4i", 0, 0.5, 0.2866], ["Al", "1c", 0.5, 0.5, 0], ["Si", "1b", 0, 0, 0.5]], "relaxed_in": "r²SCAN", "starting_structure": "a calculated one from the Alexandria database"}, "ground_state": {"method": "r²SCAN", "program": "dft", "energy_above_hull_meV_per_atom": 22, "magnetic_order": "none"}, "notes_on_the_results": {"notes": ["In μΩ cm, the resistivity is 1207 times the transport coupling, λ_tr, over the square of the plasma energy in eV, times 0.97 for how fully 300 K excites the phonons, and times 0.93 for the rest: the current favours the states that scatter least, and the bands change within kT of the Fermi level. The rise with temperature and the value at 77 K are by Ziman's formula, which at 77 K lay 10 to 80% above the full Boltzmann equation in our tests.", "The wire is a square one along c, the best of three directions at right angles, whose walls scatter every electron diffusely. Wires in other directions may differ: in our two tests on cubic metals, they gave up to 7% more in NiAl, and about twice as much in ReO₃.", "The mean free path isn't scaled to the converged plasma energy, and its convergence with the mesh for the Fermi surface wasn't checked. With an eighth of the points on the mesh for the Fermi surface, the resistivity comes out 2% lower, and the wire's differs by 1%. The full mesh's density of states is within 3% of the converged one. There were 2 runs, in which the phonons' mesh, the k-points and the Fermi surface's mesh stood for supercells of the following widths. At 12, 35 and 94 Å, the softest phonons depended much on their interpolation, and λ was 0.28. The run at 13, 27 and 108 Å gave this result. At q = (0.5, 0, 0), q = (0.5, 0, 0.5) and q = (0.5, 0.5, 0) in the reciprocal axes of the cell that is given, where a distortion would double the primitive cell, the phonons are merely interpolated, so an instability there could be missed. Plainly interpolated, some phonons would be imaginary, and only their correction on a finer mesh of k-points makes them real, so λ is rougher than usual."]}, "run_times": {"this_property": ["r²SCAN single point, 2 runs (7 atoms): 3 s (96 k-points) and 7 s (810 k-points) on 4 vCPUs (Intel Xeon).", "r²SCAN relaxation (7 atoms, 384 k-points, 6 steps): 10 s on 4 vCPUs (Intel Xeon).", "r²SCAN relaxation (7 atoms, 810 k-points, 6 steps): 9 s on 16 vCPUs (Intel Xeon).", "r²SCAN DFPT electron–phonon coupling with its ground state, Boltzmann resistivity and Eliashberg equations (7 atoms, 486 k-points, 18-point q-mesh, 9,216-point fine k- and q-mesh): 6.0 min on 60 vCPUs (Intel Xeon).", "r²SCAN DFPT electron–phonon coupling with its ground state, Boltzmann resistivity and Eliashberg equations (7 atoms, 144 k-points, 18-point q-mesh, 9,216-point fine k- and q-mesh): 22 min on 16 vCPUs (Intel Xeon).", "Together these used 12 vCPU-hours."]}}